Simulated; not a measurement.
{"formula": "C16H19NO2", "space_group": "C2", "property": "Bader charges", "method": {"name": "r²SCAN+rVV10, with Bader's analysis of the density", "program": "our DFT code", "known_error": "In our tests on over 100 crystals, our DFT code's and VASP's mean charges of an element differed by 0.01 e in the median, and by about 0.3 e at most, in perchlorates, where our DFT code's match a calculation with all the electrons."}, "notes": ["Sites are numbered by element in the order of the structure's list, and are given only where an element's atoms differ by 0.05 e or more.", "A Bader charge is not an oxidation state: in a salt it's usually smaller, and in an alloy it also counts how the atoms share the space.", "Our own script averages the atoms' charges, and gives any maximum of the density on a bond between two like atoms of a non-metal or metalloid to those atoms.", "The remaining notes are on the crystal's structure and ground state.", "In a crystal of molecules, the gap in r²SCAN+rVV10 was typically 35 to 45% narrower than by G₀W₀ in our tests."], "values": {"mean_charges_e": {"C": 0.1, "H": 0.12, "O": -1.29, "N": -1.2}, "charges_of_unlike_sites_e": {"C1": -0.04, "C2": -0.05, "C3": -0.04, "C4": -0.05, "C5": -0.04, "C6": -0.04, "C7": -0.05, "C8": -0.05, "C9": -0.04, "C10": -0.05, "C11": -0.03, "C12": -0.04, "C13": 0.3, "C14": 0.04, "C15": 1.71, "C16": -0.02, "H1": 0.04, "H2": 0.04, "H3": 0.05, "H4": 0.04, "H5": 0.05, "H6": 0.05, "H7": 0.06, "H8": 0.07, "H9": 0.06, "H10": 0.05, "H11": 0.04, "H12": 0.07, "H13": 0.03, "H14": 0.51, "H15": -0.01, "H16": 0.54, "H17": 0.01, "H18": 0.5, "H19": 0.04}, "mean_basin_volumes_Å3": {"C": 10.4, "H": 6.0, "O": 17.1, "N": 14.1}}, "structure": {"cell": {"a": 30.512, "b": 5.773, "c": 7.633, "beta": 97.59}, "sites": [["C", "4c", 0.0392, 0, 0.3484], ["C", "4c", 0.0448, 0.4383, 0.8638], ["C", "4c", 0.0584, 0.1787, 0.4543], ["C", "4c", 0.0629, 0.2488, 0.9599], ["C", "4c", 0.064, 0.8045, 0.3196], ["C", "4c", 0.0719, 0.6229, 0.8309], ["C", "4c", 0.1021, 0.1624, 0.5316], ["C", "4c", 0.1079, 0.2419, 0.0215], ["C", "4c", 0.1076, 0.7873, 0.3981], ["C", "4c", 0.1167, 0.617, 0.8939], ["C", "4c", 0.127, 0.9664, 0.5039], ["C", "4c", 0.1354, 0.4256, 0.9883], ["C", "4c", 0.1743, 0.9473, 0.5867], ["C", "4c", 0.1843, 0.4148, 0.0542], ["C", "4c", 0.1955, 0.5824, 0.2095], ["C", "4c", 0.2132, 0.4777, 0.912], ["H", "4c", 0.005, 0.0136, 0.2892], ["H", "4c", 0.0098, 0.4411, 0.8149], ["H", "4c", 0.0393, 0.3312, 0.4784], ["H", "4c", 0.0421, 0.104, 0.9869], ["H", "4c", 0.0497, 0.6653, 0.2352], ["H", "4c", 0.0585, 0.7713, 0.7547], ["H", "4c", 0.1166, 0.3012, 0.6163], ["H", "4c", 0.1218, 0.0918, 0.0947], ["H", "4c", 0.1266, 0.6333, 0.3782], ["H", "4c", 0.1374, 0.7634, 0.8709], ["H", "4c", 0.1796, 0.0383, 0.7132], ["H", "4c", 0.1835, 0.7661, 0.6078], ["H", "4c", 0.192, 0.239, 0.1016], ["H", "4c", 0.1994, 0.2163, 0.434], ["H", "4c", 0.2046, 0.3738, 0.7927], ["H", "4c", 0.2022, 0.9442, 0.3513], ["H", "4c", 0.2089, 0.6598, 0.8768], ["H", "4c", 0.2378, 0.0338, 0.531], ["H", "4c", 0.2481, 0.4486, 0.9585], ["O", "4c", 0.1926, 0.7944, 0.1755], ["O", "4c", 0.2071, 0.4999, 0.3632], ["N", "4c", 0.2053, 0.0441, 0.4701]], "relaxed_in": "r²SCAN+rVV10", "starting_structure": "a measured one from the Crystallography Open Database"}, "ground_state": {"method": "r²SCAN+rVV10", "program": "our DFT code", "energy_above_hull_meV_per_atom": 123, "magnetic_order": "none"}, "notes_on_the_results": {"notes": ["The remaining notes are on the crystal's structure and ground state.", "Its volume ends 5% smaller than in the measured structure from which it began. The calculation leaves out thermal and zero-point expansion."]}, "run_times": {"this_property": ["Our DFT code, r²SCAN+rVV10 single point with Bader charges (76 atoms, 64 k-points): 58 s on 16 vCPUs (Intel Xeon)."]}}